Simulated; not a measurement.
{"formula": "SrRh2Ga3", "space_group": "Cmcm", "property": "Bader charges", "method": {"name": "r²SCAN, with Bader's analysis of the density", "program": "our DFT code", "known_error": "In our tests on over 100 crystals, our DFT code's and VASP's mean charges of an element differed by 0.01 e in the median, and by about 0.3 e at most, in perchlorates, where our DFT code's match a calculation with all the electrons."}, "notes": ["Sites are numbered by element in the order of the structure's list, and are given only where an element's atoms differ by 0.05 e or more.", "A Bader charge is not an oxidation state: in a salt it's usually smaller, and in an alloy it also counts how the atoms share the space.", "Our own script averages the atoms' charges, and gives any maximum of the density on a bond between two like atoms of a non-metal or metalloid to those atoms.", "Electrons between the atoms, as in an electride, count as an atom's unless the density has a maximum there."], "structure": {"cell": {"a": 10.182, "b": 7.77, "c": 5.659}, "sites": [["Sr", "4c", 0, 0.1597, 0.25], ["Rh", "8e", 0.3006, 0, 0], ["Ga", "4c", 0, 0.5653, 0.25], ["Ga", "8g", 0.1917, 0.7816, 0.25]], "relaxed_in": "r²SCAN", "starting_structure": "a calculated one from the Open Quantum Materials Database"}, "values": {"mean_charges_e": {"Sr": 1.37, "Rh": -0.87, "Ga": 0.12}, "charges_of_unlike_sites_e": {"Ga1": 0.21, "Ga2": 0.08}, "mean_basin_volumes_Å3": {"Sr": 19.4, "Rh": 20.6, "Ga": 17.1}}, "ground_state": {"method": "r²SCAN", "program": "our DFT code", "energy_above_hull_meV_per_atom": 0, "magnetic_order": "none"}, "run_times": {"this_property": ["Our DFT code, r²SCAN single point with Bader charges (12 atoms, 420 k-points): 15 s on 16 vCPUs (AMD EPYC)."]}}